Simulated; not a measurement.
{"material": "amorphous Zr₆₆.₇Ni₃₃.₃", "nominal_atomic_percent": {"Ni": 33.3, "Zr": 66.7}, "how_its_cells_were_made": "The learned potential PET-MAD-S 1.6 cooled 6 melts of about 99 atoms (starting temperature 1700 to 2000 K) at 14 to 16 K/ps, with its pressure corrected to DFT's, to 45% of their starting temperature, and then to 300 K in a few ps. VASP, in r²SCAN at one k-point, without spin, then relaxed each glass's atoms and volume at 0 K. So fast a quench leaves more disorder than a real glass has, and the composition may really crystallise or unmix.", "cell": "Number 2 of 6. One cell's values scatter about the glass's.", "atoms_in_the_cell": {"Ni": 33, "Zr": 66}, "structure": {"method": "A learned potential's quench, relaxed in r²SCAN by VASP.", "cubic_cell_side_angstrom": 12.301, "positions_angstrom": {"Ni": [[0.85, 8.63, 6.03], [9.25, 8.77, 7.07], [11.53, 4.85, 5.41], [4.81, 1.96, 7.58], [7.46, 3.46, 4.96], [1.69, 3.9, 9.9], [8.03, 12.15, 2.18], [6.89, 1.37, 6.35], [1.78, 7.87, 1.68], [5.4, 11.94, 11.08], [1.96, 9.16, 8.84], [4.5, 6.23, 8.35], [9.03, 4.51, 9.04], [11.45, 9.72, 10.91], [9.95, 1.73, 2.54], [2.74, 2.93, 12.22], [2.08, 6.77, 11.81], [11.68, 7.29, 10.42], [11.51, 4.5, 10.04], [4.61, 4.64, 3.26], [4.63, 9.88, 11.88], [12.01, 3.86, 2.85], [7.0, 4.97, 3.22], [3.05, 9.88, 4.9], [8.39, 6.33, 7.59], [0.24, 12.12, 4.46], [5.42, 3.51, 9.49], [10.61, 8.97, 2.92], [5.37, 0.08, 1.22], [4.17, 7.59, 0.61], [10.71, 5.57, 1.52], [9.2, 0.66, 7.29], [8.37, 4.75, 1.18]], "Zr": [[5.22, 2.08, 11.6], [11.84, 9.1, 8.28], [10.9, 0.16, 12.08], [9.68, 5.82, 11.4], [11.63, 2.13, 4.87], [7.21, 2.37, 2.15], [6.56, 10.06, 1.36], [5.65, 7.16, 2.62], [5.46, 9.11, 4.81], [2.96, 1.56, 9.31], [11.72, 7.99, 0.7], [10.67, 10.79, 5.83], [3.75, 4.93, 10.85], [4.99, 5.93, 5.59], [1.95, 9.22, 11.39], [10.88, 6.06, 7.97], [5.88, 4.81, 0.72], [6.88, 0.96, 8.97], [10.19, 2.25, 9.79], [2.96, 12.24, 12.16], [9.21, 8.19, 9.61], [2.93, 7.28, 4.01], [7.76, 3.36, 11.04], [6.89, 10.06, 10.16], [9.6, 4.26, 3.63], [2.86, 5.29, 1.65], [3.55, 9.77, 2.05], [0.6, 2.05, 11.19], [9.26, 9.85, 0.05], [8.71, 0.86, 4.71], [7.0, 7.52, 12.03], [0.7, 10.94, 1.2], [9.54, 3.23, 6.83], [1.61, 11.05, 6.69], [5.95, 12.04, 3.72], [1.4, 6.22, 6.33], [1.52, 6.46, 9.31], [6.58, 8.15, 7.5], [10.32, 3.07, 0.58], [2.68, 12.23, 3.74], [4.03, 10.96, 9.18], [10.66, 7.69, 5.26], [3.91, 2.18, 2.05], [8.35, 9.73, 4.09], [5.01, 2.54, 4.9], [10.49, 11.52, 2.67], [8.82, 7.16, 2.23], [9.63, 11.3, 9.37], [0.82, 11.55, 9.9], [7.57, 10.98, 6.84], [4.62, 11.96, 6.39], [2.08, 3.99, 4.41], [6.76, 5.95, 9.63], [3.42, 4.12, 7.6], [4.41, 7.93, 10.26], [11.66, 0.7, 7.63], [0.37, 3.51, 7.71], [2.2, 1.62, 6.18], [3.59, 8.44, 7.16], [0.44, 4.9, 12.27], [7.82, 6.44, 5.13], [0.13, 6.27, 3.28], [7.87, 0.35, 11.91], [6.71, 3.95, 7.36], [0.67, 1.77, 1.99], [0.68, 9.52, 3.75]]}}, "density": {"method": "The volume that VASP's r²SCAN gave after the learned potential's quench.", "known_error": "Against 31 measured amorphous metals it was 3% high on average, and its root-mean-square error in a change was 9%.", "g_per_cm3": 7.1}, "resistivity": {"method": "Calculated by the Kubo–Greenwood formula, in r²SCAN without spin, by our plane-wave PAW DFT code, at 500 eV on a shifted 3×3×3 mesh. The formula's delta function is broadened to a half-width of 0.1 eV at 1/e of its height. The conductivity is averaged over the axes. The structure is VASP's relaxed one, with no thermal motion, so the temperature enters only by the Fermi function. Spin–orbit coupling, localisation beyond the cell, and a real sample's impurities, voids and surfaces are left out.", "known_error": "It narrowly missed our bar on 93 measured amorphous metals with under 40% of Mn, Fe and Co. It was about 10% low on average, and the root-mean-square error of the logarithm was 26% (32% among films), against 53% for one constant. By a split made afterwards, the 71 that are based on transition metals give 21% against 28%, with 83% of clearly different pairs in the right order, where our bar is 85%. All ten that measure over 300 µΩ cm came out at 0.4 to 0.7 of that. Only one of the 93 held nitrogen, and none was a boride or phosphide of an early transition metal.", "at_300_k_microohm_cm": 162.0, "at_other_broadenings_microohm_cm": {"0.05 eV": 168.0, "0.2 eV": 159.0, "0.4 eV": 153.0}, "notes_on_the_results": {"cautions": ["Among the checked alloys that were calculated at 100 to 200 µΩ cm, one constant did as well as this method (22%), so a small difference from another such alloy may not be real."]}}, "density_of_states": {"method": "Our sums over the same levels, in r²SCAN without spin, by our plane-wave PAW DFT code, each broadened by exp(−x²/s²) with s = 0.15 eV, and counting both spins.", "known_error": "It wasn't checked against measurements. A measured Sommerfeld coefficient is larger than the bare one, by the electrons' coupling to vibrations and spins.", "at_the_fermi_level_per_ev_and_atom": 0.97}, "run_times": ["r²SCAN ground state and Kubo–Greenwood sums in our DFT code (99 atoms): 379 s on 16 vCPUs (AMD EPYC)."]}